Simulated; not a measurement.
{"formula": "Rb2SnBr6", "space_group": "Fm-3m", "property": "relaxed structure and ground state", "method": {"name": "vdW-DF-cx", "program": "VASP 6.6.1", "in_general": "The crystal is relaxed with density functional theory in VASP, a plane-wave PAW code, using vdW-DF-cx, a nonlocal van der Waals functional, with spin. DFT starts from a learned potential's guess (PET-MAD or PET-OMat) where that lies near the starting structure, and from the starting structure too where the guess goes far. A few collinear magnetic orders are tried wherever a moment survives, and the relaxation keeps the starting symmetry unless such an order lowers it. All this is at 0 K, for perfectly ordered crystals, without zero-point energy, spin–orbit coupling or a Hubbard U. VASP gives the energies, forces and stresses, and our own optimiser moves the atoms and the cell, with the stress corrected for the finite cutoff."}, "structure": {"cell": {"a": 10.644}, "sites": [["Rb", "8c", 0.25, 0.25, 0.25], ["Sn", "4a", 0, 0, 0], ["Br", "24e", 0.2468, 0, 0]], "relaxed_in": "vdW-DF-cx", "starting_structure": "a calculated one from the Materials Project", "before_relaxation": {"space_group": "Fm-3m", "cell": {"a": 10.782}, "sites": [["Rb", "8c", 0.25, 0.25, 0.25], ["Sn", "4a", 0, 0, 0], ["Br", "24e", 0.2432, 0, 0]]}}, "values": {"volume_Å3_per_atom": 33.5, "density_g_per_cm3": 4.24, "formation_energy_eV_per_atom": -1.245, "band_gap_eV": 1.09, "least_direct_gap_eV": 1.09, "magnetic_order": "none"}, "notes_on_the_results": {"notes": ["Relaxed Rb₂SnBr₆: space group Fm-3m, 9 atoms in the primitive cell, 33.50 Å³ per atom, 4.24 g/cm³", "Neighbours: Rb has 12 Br at 3.76 Å [RbBr₁₂ cuboctahedron]. Sn has 6 Br at 2.63 Å [SnBr₆ octahedron]. Br has 1 Sn at 2.63 Å and 4 Rb at 3.76 Å.", "Formation energy: −1.245 eV per atom, from bcc Rb (space group Im-3m), white Sn (space group I4_1/amd; vdW-DF-cx puts this form 56 meV per atom lower than grey Sn) and solid Br₂ (space group Cmce).", "Magnetism: no moments survive from a start with parallel spins.", "Band gap (vdW-DF-cx): 1.09 eV, direct, at Γ."]}, "run_times": {"this_calculation": ["VASP, vdW-DF-cx single point, 2 runs (9 atoms): 35 s (16 k-points, spin-polarised, light settings) and 46 s (4×4×4 k-mesh) on 16 vCPUs.", "The learned potential PET-OMat, finite-difference Hessian to precondition DFT's relaxation (9 atoms): 8 s on 4 vCPUs (AMD EPYC).", "VASP, vdW-DF-cx relaxation (9 atoms, 16 k-points, 3 steps): 1.9 min on 16 vCPUs (Intel Xeon).", "VASP, vdW-DF-cx single point with band energies (9 atoms, 3×3×3 k-mesh, bands at 22 k-points): 57 s on 16 vCPUs (Intel Xeon).", "Together these used 67 vCPU-minutes."]}}